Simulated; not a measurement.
{"formula": "KGaThBr6", "space_group": "P-31c", "property": "effective masses", "method": {"name": "r²SCAN+rVV10 without spin–orbit coupling or phonons, as the bare bands' conductivity masses, averaged over each edge's carriers at 300 K", "program": "The DFT code and BoltzTraP2 26.3.1"}, "notes": ["A carrier's mass is the harmonic mean over directions.", "The distance to the next band is the least at one k-point, among the states within 0.1 eV of the edge.", "A density-of-states mass gives the effective density of states at 300 K, and can lie under the conductivity mass where a band isn't parabolic.", "Values are capped at 50 mₑ. A heavier mass is only rough, and the interpolation's noise can make it far too light.", "In reality an actinide's 5f bands are much changed by spin–orbit coupling and by correlation, which are left out, so the figures for any edge that is made of them are only a rough guide.", "Coordinates of k are in the reciprocal axes of the conventional cell.", "The remaining notes are on the crystal's structure and ground state.", "The gap of a halide in r²SCAN+rVV10 is typically 25 to 35% too narrow, by our tests.", "With spin–orbit coupling a gap in r²SCAN+rVV10 is usually too narrow, so it needn't be nearer the real one than the gap without."], "caution": "Some of these results are doubtful; see the notes after them.", "structure": {"cell": {"a": 7.727, "c": 13.105}, "sites": [["K", "2b", 0, 0, 0], ["Ga", "2c", "1/3", "2/3", 0.25], ["Th", "2d", "2/3", "1/3", 0.25], ["Br", "12i", 0.0224, 0.3714, 0.6271]], "relaxed_in": "r²SCAN+rVV10", "starting_structure": "a calculated one from the Alexandria database"}, "values": {"electron_mass_mₑ": "over 50", "electron_masses_by_direction_mₑ": {"in the ab plane": "over 50", "along c": "over 50"}, "electron_density_of_states_mass_mₑ": 28, "effective_density_of_conduction_states_at_300_K_per_cm3": 3.8e+21, "conduction_bottom_at": "near k = (0.37, 0, 0)", "distance_to_the_next_conduction_band_eV": 0.0, "hole_mass_mₑ": 26, "hole_masses_by_direction_mₑ": {"in the ab plane": 20, "along c": "over 50"}, "hole_density_of_states_mass_mₑ": 20, "effective_density_of_valence_states_at_300_K_per_cm3": 2.3e+21, "valence_top_at": "near k = (0.39, −0.19, 0.06)", "distance_to_the_next_valence_band_eV": 0.0}, "ground_state": {"method": "r²SCAN+rVV10", "program": "dft", "energy_above_hull_meV_per_atom": 74, "magnetic_order": "none"}, "notes_on_the_results": {"notes": ["Electrons, whose edge lies at a point near k = (0.37, 0, 0): 180 mₑ in the ab plane and 420 along c, with a harmonic mean of 220. Their density-of-states mass, with all bands and valleys, is 28.3 mₑ. At the edge's own wavevector, the next band lies 0.02 eV higher. Among the states within 0.1 eV of the edge, that vertical distance falls to zero.", "The valence band comes within 0.02 eV of its top at a point near k = (0.37, 0, 0) too.", "Holes, whose edge lies at a point near k = (0.39, −0.19, 0.06): 20.5 mₑ in the ab plane and 56 along c, with a harmonic mean of 26.0. Their band comes within 0.02 eV of that edge at a point near k = (0.37, 0, 0), where the gap counts as direct. Their density-of-states mass, with all bands and valleys, is 20.3 mₑ. At the edge's own wavevector, the next band lies 0.03 eV lower. Among the states within 0.1 eV of the edge, that vertical distance falls to zero."], "on_the_method": {"known_error": "We have no test on bands as narrow as its electrons' and holes', whose masses depend strongly on the functional, and whose real carriers often hop as small polarons."}}, "run_times": {"this_property": ["r²SCAN+rVV10 single point with band energies, 4 runs (18 atoms, 18 k-points): from 9 s (bands at 16 k-points) to 69 s (bands at 320 k-points) on 16 vCPUs, summing to 2.2 min.", "r²SCAN+rVV10 single point with band energies (18 atoms, 18 k-points, bands at 1 k-point): 9 s on 4 vCPUs (AMD EPYC).", "BoltzTraP2, band interpolation and Boltzmann transport (18 atoms, 16 bands, 43 irreducible k-points): 4 s on 4 vCPUs (Intel Xeon).", "Together these used 37 vCPU-minutes."]}}